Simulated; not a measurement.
{"molecule": "MoO2Cl2(NMe3)", "what": "The cross section and rate for the ionisation of dichlorodioxo(trimethylamine)molybdenum by electrons, with its polarisability, in the gas", "formula": "C3H9Cl2MoNO2", "ligands": {"NMe3": "trimethylamine"}, "about": "Each species is calculated as one molecule in vacuum, in its lowest form found. Molecules are chosen to fill series, and some have never been made.", "series": ["The ions of MoO2Cl2L (L neutral), in the gas"], "method": {"structure": "The lowest form found of the neutral, a singlet, from starts that the learned potential OrbMol-v2 proposed. It was relaxed in ωB97X-D3(BJ), in PySCF.", "cross_section": "The binary-encounter-Bethe (BEB) model of Kim and Rudd (Phys. Rev. A 50, 3954), a formula with no fitted constant, on the binding and kinetic energies of Hartree–Fock orbitals from PySCF 2.15.1. Those are in def2-TZVP. The level with the largest share (93%) of the orbital that ωB97X-D3(BJ)'s ion lacks is moved to ωB97M-V's vertical ionisation energy, as is any that lies above that, and the others keep Hartree–Fock's energies, which are often too deep. The rates depend strongly on those levels, so they're rougher than the peak. It's the total over all the ions that a collision gives, but leaves out excitation followed by autoionisation. Orbitals of like energies are listed together. Atoms beyond Ne have that basis uncontracted, and SBKJC core potentials, after Huo and Kim (Chem. Phys. Lett. 319, 576). Ionisation from those cores is left out.", "on_G₀W₀'s_levels": "The same sum, on ωB97X-D3(BJ)'s orbitals in that basis, with their binding energies from PySCF's G₀W₀ (density-fitted, by analytic continuation), and with no level moved. Each estimates a band of the photoelectron spectrum, without spin–orbit coupling, though beyond about 20 eV a real band often breaks up into satellites. Levels that DFT puts deeper than 40 eV only keep DFT's energies, and are marked so. A level's make-up is Löwdin's, in the free atoms' orbitals.", "dipole_and_polarisability": "ωB97M-V without its VV10 term, in PySCF, with all electrons in x2c-TZVPPall and diffuse functions. The polarisability is the electronic part alone, from the dipole in small static fields."}, "checks_against_measurements": ["On 1 measured peak cross section of a transition metal's compound, BEB on Hartree–Fock's levels is off by 0.30 Å² (2.0%), but that is too few to judge. BEB on G₀W₀'s levels is off by 9.7%.", "The rates, and the cross sections away from the peak, aren't checked.", "On 23 measured first photoelectron bands of transition metals' compounds (mostly closed shells), G₀W₀ is off by a mean of 0.25 eV (2.6%) and at most 0.7 eV, which passes the limit of 5% that was set beforehand. Their deeper levels aren't checked.", "On 16 measured polarisabilities (of hydrides, halides, three metallocenes and OsO4), ωB97M-V is off by a mean of 0.31 Å³ (3.6%), which passes the limit of 6% that was set beforehand, as do its trends. It had no case like this one, so this counts as unchecked."], "doubts": ["Some of these results are doubtful; see the notes after them."], "vertical_ionisation_energy_eV": {"ωB97M-V": 10.57, "PBE0-D3(BJ)": 10.24, "r²SCAN-D4": 9.97, "B2GP-PLYP-D3(BJ)": 10.91}, "Hartree–Fock_orbitals_[binding_eV,kinetic_eV,electrons]": [[11.7, 27.6, 2, "moved to the ionisation energy"], [12.0, 39.5, 2], [12.1, 28.6, 2], [12.7, 26.8, 2], [13.2, 34.8, 2], [13.4, 39.8, 2], [13.6, 61.3, 2], [14.4, 29.7, 2], [14.9, 38.1, 6], [15.2, 30.4, 2], [15.7, 48.2, 4], [16.2, 32.1, 4], [17.1, 60.4, 2], [17.4, 51.2, 2], [18.5, 31.5, 4], [19.4, 28.6, 2], [23.4, 38.5, 2], [27.0, 36.9, 4], [29.1, 15.8, 4], [34.4, 80.9, 4], [35.1, 50.0, 2], [55.5, 50.8, 4], [56.4, 49.7, 2], [87.2, 33.2, 2], [307.0, 435.9, 6], [425.7, 602.0, 2], [560.8, 794.6, 4]], "BEB_cross_section_Å²": {"12 eV": 0.184, "15 eV": 1.56, "20 eV": 5.97, "30 eV": 13.1, "50 eV": 19.6, "70 eV": 21.4, "100 eV": 21.3, "200 eV": 17.5, "500 eV": 10.5, "1000 eV": 6.42}, "its_peak": {"eV": 82, "Å²": 21.6}, "BEB_rate_coefficient_for_Maxwellian_electrons_m³_per_s": {"kT = 2 eV": {"value": 2.4e-16, "with_the_methods'_highest_and_lowest_ionisation_energies": [2.2e-16, 2.8e-16]}, "kT = 3 eV": {"value": 2.6e-15, "with_the_methods'_highest_and_lowest_ionisation_energies": [2.5e-15, 2.8e-15]}, "kT = 5 eV": {"value": 2.1e-14, "with_the_methods'_highest_and_lowest_ionisation_energies": [2e-14, 2.2e-14]}, "kT = 10 eV": {"value": 1.3e-13, "with_the_methods'_highest_and_lowest_ionisation_energies": [1.3e-13, 1.3e-13]}}, "on_G₀W₀'s_levels": {"G₀W₀_levels_[binding_eV,kinetic_eV,electrons,make-up]": [[10.7, 28.0, 2, "93% Cl 3p"], [10.8, 41.1, 2, "38% Cl 3p, 33% N 2p"], [11.1, 30.4, 2, "86% Cl 3p"], [11.5, 33.8, 2, "74% Cl 3p, 23% O 2p"], [11.7, 57.7, 2, "77% O 2p"], [11.9, 40.4, 4, "48% Cl 3p, 33% O 2p"], [13.0, 30.6, 2, "65% Cl 3p"], [13.7, 42.3, 2, "24% O 2p, 20% C 2p"], [13.8, 37.7, 4, "42% C 2p, 26% H 1s"], [14.0, 48.1, 4, "36% O 2p, 24% Mo 4d"], [14.3, 30.6, 2, "56% C 2p, 39% H 1s"], [14.8, 34.5, 2, "43% C 2p, 25% H 1s"], [14.9, 40.9, 2, "35% C 2p, 23% O 2p"], [15.0, 49.5, 4, "44% O 2p, 26% Mo 4d"], [17.1, 32.5, 4, "46% C 2p, 22% H 1s"], [17.6, 28.6, 2, "43% C 2p, 25% N 2p"], [21.0, 39.5, 2, "35% H 1s, 24% C 2s"], [23.9, 38.0, 4, "46% C 2s, 29% H 1s"], [24.3, 16.0, 4, "90% Cl 3s"], [28.3, 83.9, 4, "80% O 2s"], [30.0, 47.6, 2, "43% N 2s, 24% C 2s"], [49.0, 50.1, 6, "95% Mo 4p", "DFT's"], [76.0, 33.2, 2, "96% Mo 4s", "DFT's"], [281.0, 435.5, 6, "99% C 1s", "DFT's"], [394.5, 601.5, 2, "100% N 1s", "DFT's"], [524.1, 793.8, 4, "100% O 1s", "DFT's"]], "BEB_cross_section_Å²": {"12 eV": 0.435, "15 eV": 2.83, "20 eV": 8.43, "30 eV": 16.5, "50 eV": 23.5, "70 eV": 25.2, "100 eV": 24.9, "200 eV": 20.1, "500 eV": 11.9, "1000 eV": 7.26}, "its_peak": {"eV": 78, "Å²": 25.3}, "BEB_rate_coefficient_for_Maxwellian_electrons_m³_per_s": {"kT = 2 eV": 4e-16, "kT = 3 eV": 3.9e-15, "kT = 5 eV": 2.9e-14, "kT = 10 eV": 1.6e-13}, "agreement": "Its first level, at 10.72 eV, is 1% above ωB97M-V's vertical ionisation energy without its spin–orbit shift. Its peak is 17% above that on Hartree–Fock's levels, and its rate at kT = 3 eV is 55% above theirs."}, "in_ωB97M-V": {"dipole_moment_D": 5.92, "mean_polarisability_Å³": 18.1}, "atoms_in_ωB97X-D3(BJ)_Å": "Mo 0.000 0.000 0.000; O 1.258 -0.660 0.875; O -0.067 -0.693 -1.516; Cl -0.852 2.119 0.446; Cl -1.822 -0.929 1.020; C 1.195 2.116 -2.071; N 1.701 1.283 -0.960; C 2.378 2.130 0.043; C 2.687 0.320 -1.506; H 0.492 2.861 -1.683; H 0.679 1.473 -2.796; H 2.035 2.628 -2.570; H 1.673 2.872 0.436; H 3.237 2.647 -0.418; H 2.734 1.497 0.867; H 3.523 0.868 -1.974; H 3.069 -0.310 -0.693; H 2.200 -0.316 -2.254", "notes_on_the_results": {"doubts": ["In the reference determinant of B2GP-PLYP-D3(BJ), MoO2Cl2(NMe3)⁺ at the neutral's structure is a mixture of spins (⟨S²⟩ is 1.01, against 0.75 for a pure doublet), which makes B2GP-PLYP-D3(BJ) less sure."]}, "run_times": ["ωB97X-D3(BJ) relaxations of a neutral species, with its vibrations, and its single points in four functionals and with spin–orbit coupling, and its ions at that structure, its Hartree–Fock orbitals and its dipole in small fields, in PySCF (18 atoms): 2,435 s on 8 vCPUs (AMD EPYC).", "ωB97X-D3(BJ) single points of a neutral and its cation, with the neutral's Hartree–Fock orbitals and G0W0 levels, in PySCF (18 atoms): 359 s on 8 vCPUs (AMD EPYC)."]}